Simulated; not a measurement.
{"molecule": "EtCOMe", "what": "How 2-butanone ionises, takes up an electron and breaks into ions, in the gas", "formula": "C4H8O", "smiles": "CCC(C)=O", "about": "Each species is calculated as one molecule in vacuum, in its lowest form found. Molecules are chosen to fill series, and some have never been made.", "series": ["The ions of aldehydes and ketones, in the gas", "Ions by the loss of H from aldehydes and ketones, in the gas", "Ions by the loss of CH3 from aldehydes and ketones, in the gas"], "method": {"program": "PySCF 2.15.1, with density fitting. Our own code converges most of its orbitals, by direct minimisation, moves the atoms, and does some of its sums in a faster order.", "structures": "Relaxed in ωB97X-D3(BJ) and def2-TZVP (def2-SVP on C and H past 12 atoms), with core potentials beyond Kr, and with diffuse s and p functions for an anion. Differences of its forces gave the harmonic vibrations. Hirshfeld's charges and spins rest on spherical, spin-restricted Hartree–Fock atoms in their ground configurations, with fractional fillings.", "search": "A neutral's shapes, conformers and spins were searched with the learned potential OrbMol-v2, and then with DFT. Each ion was relaxed in its likely spins, first in def2-SVP, from the neutral's structure, from forms that the potential proposed and, with up to 8 atoms, from stretched and bent ones. It's the lowest form that any start reached, even if its bonds changed. Other isomers weren't searched for, and may lie lower.", "energies": "Differences of single points on those structures, with all electrons and scalar relativity (X2C), in x2c-TZVPPall with diffuse s, p and d functions (on H, x2c-TZVPall with a diffuse s). Each electronic state is the lowest found in ωB97X-D3(BJ), and the other methods start from it. Open shells are unrestricted, and so is a singlet where that was found to lower it. The main method is ωB97M-V, whose VV10 term is added after convergence, and B2GP-PLYP is a double hybrid. Each species has the spin that is lowest in ωB97M-V, unless all three other functionals put another lower. PBE0, and r²SCAN more so, tend to spread a hole or an extra electron too widely, which makes such ions too stable. An anion counts only if it holds its electron, in ωB97M-V and at its own structure, since the energy of one that doesn't depends on the basis.", "CCSD(T)": "On BHandHLYP's determinant of the same state, in x2c-QZVPPall with diffuse s to f functions (on H, x2c-TZVPPall with diffuse s and p). The empty orbitals are cut to the natural ones with fillings over about 10⁻⁴, and MP2 adds the rest. The valence is correlated, with the outer core of groups 1 to 12 and the filled d shell of groups 13 and 14. It isn't extrapolated to a complete basis.", "shared_terms": "Every method's value includes the same spin–orbit shift, from two-component X2C with Boettger's screening, in a split-valence basis, with 30% exact and 70% non-collinear Slater exchange, whose spin part is scaled where a transition metal's spin would otherwise change. In tests that scaling itself lowered a state by up to 0.14 eV (2% of an ionisation energy), and which states had it isn't recorded. The shift can also miss much of a degenerate level's lowering, which matters most in small radicals of heavy metals. Adiabatic values and thresholds are for 0 K, with the same unscaled zero-point energies. Vertical ones have none. An affinity is positive where the anion lies below the neutral.", "neutrals_whose_search_was_refined_in_PBE0-D3(BJ)_in_dft": ["C2H5", "CH3"]}, "checks_against_measurements": ["On 58 measured vertical ionisation energies of main-group molecules (all closed-shell, and mostly halides, hydrides and organics), ωB97M-V is off by a mean of 0.14 eV (1.3%), which passes the limit of 3% that was set beforehand, as do its trends. Its mean signed error is -0.7%, and its largest is 0.64 eV. Its differences between related molecules are 8% off, and 123 of the 123 that are clearly not zero have the right sign. The other methods' mean errors are PBE0-D3(BJ) 2.6% on 58, r²SCAN-D4 3.9% on 58, B2GP-PLYP-D3(BJ) 1.5% on 58, CCSD(T) 0.8% on 57.", "On 34 measured adiabatic ionisation energies of main-group molecules (mostly small hydrides, halides and alkyls, and none of Ga, In, Sn or Zn), ωB97M-V is off by a mean of 0.16 eV (1.6%), which passes the limit of 3% that was set beforehand, as do its trends. Its mean signed error is -1.5%, and its largest is 0.49 eV. Its differences between related molecules are 6% off, and 62 of the 63 that are clearly not zero have the right sign. The other methods' mean errors are PBE0-D3(BJ) 2.0% on 52, r²SCAN-D4 2.6% on 52, B2GP-PLYP-D3(BJ) 1.4% on 52, CCSD(T) 0.7% on 52. Cases that ωB97M-V was probably fitted to don't count for it.", "On 16 measured thresholds of dissociative ionisation (of halomethanes, three hydrides and three carbonyls), ωB97M-V is off by a mean of 0.25 eV (2.1%), which passes the limit of 3% that was set beforehand, as do its trends. Its mean signed error is -2.1%, and its largest is 0.86 eV. Its differences between related molecules are 8% off, and 20 of the 21 that are clearly not zero have the right sign. The other methods' mean errors are PBE0-D3(BJ) 0.8% on 16, r²SCAN-D4 2.1% on 16, B2GP-PLYP-D3(BJ) 4.0% on 16, CCSD(T) 1.0% on 14.", "Vertical affinities and the other thresholds have no check of their own."], "check_of_the_search": "120 of these molecules, of up to 25 atoms, were drawn at random and calculated again from other starts, with twice the search. Of 63 main-group ones, 59 kept their ionisation energies and adiabatic affinity within 0.05 eV (about 0.5% of an ionisation energy), and in 1 a value changed by over 0.2 eV or only one search found the ion. Of 57 with a transition metal, 54 kept their ionisation energies and adiabatic affinity within 0.05 eV (about 0.5% of an ionisation energy), and in none a value changed by over 0.2 eV or only one search found the ion.", "check_in_a_second_code": "Psi4 1.11 repeated ωB97M-V's single points for 56 small molecules drawn at random, from its own first guess and with no search for the electronic state. Of 99 adiabatic ionisation energies and affinities, 88 agree within 0.02 eV (about 0.2% of an ionisation energy, or 1% of an affinity), and 9 differ by over 0.1 eV. In 8 of those Psi4's total energies are the higher, as they would be if it stopped in a higher state. The median difference is 0.3 meV. ", "ionisation": {"vertical_ionisation_energy": {"eV": {"ωB97M-V": 9.53, "PBE0-D3(BJ)": 9.39, "r²SCAN-D4": 9.27, "B2GP-PLYP-D3(BJ)": 9.64, "CCSD(T)": 9.67}, "agreement": "They agree on its sign, and span 0.40 eV (4% of ωB97M-V's).", "of_which_eV": {"spin–orbit": 0.0}}, "adiabatic_ionisation_energy": {"eV": {"ωB97M-V": 9.38, "PBE0-D3(BJ)": 9.22, "r²SCAN-D4": 9.08, "B2GP-PLYP-D3(BJ)": 9.47, "CCSD(T)": 9.51}, "agreement": "They agree on its sign, and span 0.43 eV (5% of ωB97M-V's).", "of_which_eV": {"zero-point": -0.05, "spin–orbit": 0.0}}, "the_ion's_relaxation_from_the_neutral's_structure_in_ωB97M-V_eV": -0.11, "the_orbital_that_is_emptied_in_ωB97M-V": {"percent_on": {"O 2p": 69, "C 2p": 25}, "rms_radius_Å": 1.4, "without_that_electron_it_is_a": "doublet"}}, "attachment": {"notes": ["At the neutral's structure, EtCOMe⁻ isn't bound in these calculations, so no vertical affinity is given.", "No form of EtCOMe⁻ was found that holds its electron and lies less than 1 eV above EtCOMe, in ωB97X-D3(BJ) and without zero-point energy.", "With its dipole of 2.9 D in ωB97M-V, the neutral may hold an electron very weakly at its own structure, farther out than these bases reach."]}, "breaking": {"a_threshold_is": "The least energy that an electron has to bring, for two parts at rest in their lowest forms. An ion can appear later than that, since no barrier or rate of breaking is calculated, and attachment happens only at the molecule's resonances, which aren't calculated either. A negative threshold means that the step gives out energy. To break a bond into neutrals or an ion pair, an electron usually has to excite the molecule first, which can take several eV more than the energy given. Only the breaks that are listed were calculated, and another, such as one within a ligand or the loss of H2 or HX, may need less.", "breaks": [{"parts": [{"species": "CH3CO", "name": "acetyl radical", "spins": {"CH3CO": "doublet", "CH3CO⁺": "singlet", "CH3CO⁻": "singlet"}, "in_ωB97M-V_eV": {"adiabatic ionisation energy": 6.91, "adiabatic electron affinity": 0.39}}, {"species": "C2H5", "name": "ethyl radical", "spins": {"C2H5": "doublet", "C2H5⁺": "singlet", "C2H5⁻": "singlet"}, "in_ωB97M-V_eV": {"adiabatic ionisation energy": 7.99, "adiabatic electron affinity": -0.24}}], "thresholds": [{"bond dissociation energy at 0 K": "EtCOMe → CH3CO + C2H5", "eV": {"ωB97M-V": 3.52, "PBE0-D3(BJ)": 3.43, "r²SCAN-D4": 3.23, "B2GP-PLYP-D3(BJ)": 3.41, "CCSD(T)": 3.53}, "agreement": "They agree on its sign, and span 0.30 eV (9% of ωB97M-V's).", "of_which_eV": {"zero-point": -0.27, "spin–orbit": 0.0}}, {"dissociative ionisation": "e⁻ + EtCOMe → CH3CO⁺ + C2H5 + 2 e⁻", "eV": {"ωB97M-V": 10.44, "PBE0-D3(BJ)": 10.48, "r²SCAN-D4": 10.29, "B2GP-PLYP-D3(BJ)": 10.34, "CCSD(T)": 10.47}, "agreement": "They agree on its sign, and span 0.19 eV (2% of ωB97M-V's).", "of_which_eV": {"zero-point": -0.23, "spin–orbit": 0.0}, "dissociation_energy_of_EtCOMe⁺_into_these_in_ωB97M-V_eV": 1.06}, {"dissociative ionisation": "e⁻ + EtCOMe → CH3CO + C2H5⁺ + 2 e⁻", "eV": {"ωB97M-V": 11.52, "PBE0-D3(BJ)": 11.59, "r²SCAN-D4": 11.51, "B2GP-PLYP-D3(BJ)": 11.5, "CCSD(T)": 11.62}, "agreement": "They agree on its sign, and span 0.12 eV (1% of ωB97M-V's).", "of_which_eV": {"zero-point": -0.23, "spin–orbit": 0.0}, "dissociation_energy_of_EtCOMe⁺_into_these_in_ωB97M-V_eV": 2.14}, {"dissociative attachment": "e⁻ + EtCOMe → CH3CO⁻ + C2H5", "eV": {"ωB97M-V": 3.13, "PBE0-D3(BJ)": 3.17, "r²SCAN-D4": 2.96, "B2GP-PLYP-D3(BJ)": 3.12, "CCSD(T)": 3.1}, "agreement": "They agree on its sign, and span 0.21 eV (7% of ωB97M-V's).", "of_which_eV": {"zero-point": -0.34, "spin–orbit": 0.0}}, {"dissociative attachment": "e⁻ + EtCOMe → CH3CO + C2H5⁻", "eV": {"ωB97M-V": 3.77, "PBE0-D3(BJ)": 3.82, "r²SCAN-D4": 3.67, "B2GP-PLYP-D3(BJ)": 3.75, "CCSD(T)": 3.76}, "agreement": "They agree on its sign, and span 0.15 eV (4% of ωB97M-V's).", "of_which_eV": {"zero-point": -0.31, "spin–orbit": 0.0}}, {"ion pair": "e⁻ + EtCOMe → CH3CO⁺ + C2H5⁻ + e⁻", "eV": {"ωB97M-V": 10.68, "PBE0-D3(BJ)": 10.87, "r²SCAN-D4": 10.73, "B2GP-PLYP-D3(BJ)": 10.68, "CCSD(T)": 10.69}, "agreement": "They agree on its sign, and span 0.19 eV (2% of ωB97M-V's).", "of_which_eV": {"zero-point": -0.27, "spin–orbit": 0.0}}]}, {"parts": [{"species": "CH3CHC(O)CH3", "spins": {"CH3CHC(O)CH3": "doublet", "CH3CHC(O)CH3⁺": "singlet", "CH3CHC(O)CH3⁻": "singlet"}, "in_ωB97M-V_eV": {"adiabatic ionisation energy, to CH3CHC(O)CH3⁺ (rearranged)": 6.91, "adiabatic electron affinity": 1.46}, "notes": ["CH3CHC(O)CH3⁺ has 1 stretched or broken C–H bond (2.52 Å) and 1 new O–H contact at a bonding distance (0.97 Å).", "In the search's def2-SVP, the lowest form with the neutral's bonds is a singlet 1.6 eV higher, which may not be a minimum."]}, {"species": "H", "name": "hydrogen atom", "spins": {"H": "doublet", "H⁺": "singlet", "H⁻": "singlet"}, "in_ωB97M-V_eV": {"adiabatic ionisation energy": 13.45, "adiabatic electron affinity": 0.76}}], "thresholds": [{"bond dissociation energy at 0 K": "EtCOMe → CH3CHC(O)CH3 + H", "eV": {"ωB97M-V": 3.82, "PBE0-D3(BJ)": 3.65, "r²SCAN-D4": 3.58, "B2GP-PLYP-D3(BJ)": 3.78, "CCSD(T)": 3.88}, "agreement": "They agree on its sign, and span 0.30 eV (8% of ωB97M-V's).", "of_which_eV": {"zero-point": -0.37, "spin–orbit": 0.0}}, {"dissociative ionisation": "e⁻ + EtCOMe → CH3CHC(O)CH3⁺ (rearranged) + H + 2 e⁻", "eV": {"ωB97M-V": 10.72, "PBE0-D3(BJ)": 10.66, "r²SCAN-D4": 10.66, "B2GP-PLYP-D3(BJ)": 10.69, "CCSD(T)": 10.84}, "agreement": "They agree on its sign, and span 0.18 eV (2% of ωB97M-V's).", "of_which_eV": {"zero-point": -0.28, "spin–orbit": 0.0}, "dissociation_energy_of_EtCOMe⁺_into_these_in_ωB97M-V_eV": 1.35}, {"dissociative ionisation": "e⁻ + EtCOMe → CH3CHC(O)CH3 + H⁺ + 2 e⁻", "eV": {"ωB97M-V": 17.27, "PBE0-D3(BJ)": 17.29, "r²SCAN-D4": 17.18, "B2GP-PLYP-D3(BJ)": 17.36, "CCSD(T)": 17.48}, "agreement": "They agree on its sign, and span 0.30 eV (2% of ωB97M-V's).", "of_which_eV": {"zero-point": -0.37, "spin–orbit": 0.0}, "dissociation_energy_of_EtCOMe⁺_into_these_in_ωB97M-V_eV": 7.89}, {"dissociative attachment": "e⁻ + EtCOMe → CH3CHC(O)CH3⁻ + H", "eV": {"ωB97M-V": 2.35, "PBE0-D3(BJ)": 2.27, "r²SCAN-D4": 2.23, "B2GP-PLYP-D3(BJ)": 2.29, "CCSD(T)": 2.34}, "agreement": "They agree on its sign, and span 0.12 eV (5% of ωB97M-V's).", "of_which_eV": {"zero-point": -0.39, "spin–orbit": 0.0}}, {"dissociative attachment": "e⁻ + EtCOMe → CH3CHC(O)CH3 + H⁻", "eV": {"ωB97M-V": 3.05, "PBE0-D3(BJ)": 3.07, "r²SCAN-D4": 2.9, "B2GP-PLYP-D3(BJ)": 3.27, "CCSD(T)": 3.16}, "agreement": "They agree on its sign, and span 0.37 eV (12% of ωB97M-V's).", "of_which_eV": {"zero-point": -0.37, "spin–orbit": 0.0}}, {"ion pair": "e⁻ + EtCOMe → CH3CHC(O)CH3⁺ (rearranged) + H⁻ + e⁻", "eV": {"ωB97M-V": 9.96, "PBE0-D3(BJ)": 10.08, "r²SCAN-D4": 9.98, "B2GP-PLYP-D3(BJ)": 10.18, "CCSD(T)": 10.11}, "agreement": "They agree on its sign, and span 0.22 eV (2% of ωB97M-V's).", "of_which_eV": {"zero-point": -0.28, "spin–orbit": 0.0}}]}, {"parts": [{"species": "CH3CH2CO", "spins": {"CH3CH2CO": "doublet", "CH3CH2CO⁺": "singlet", "CH3CH2CO⁻": "singlet"}, "in_ωB97M-V_eV": {"adiabatic ionisation energy": 6.72, "adiabatic electron affinity": 0.4}}, {"species": "CH3", "name": "methyl radical", "spins": {"CH3": "doublet", "CH3⁺": "singlet", "CH3⁻": "singlet"}, "in_ωB97M-V_eV": {"adiabatic ionisation energy": 9.74, "adiabatic electron affinity": 0.05}}], "thresholds": [{"bond dissociation energy at 0 K": "EtCOMe → CH3CH2CO + CH3", "eV": {"ωB97M-V": 3.59, "PBE0-D3(BJ)": 3.52, "r²SCAN-D4": 3.3, "B2GP-PLYP-D3(BJ)": 3.46, "CCSD(T)": 3.56}, "agreement": "They agree on its sign, and span 0.29 eV (8% of ωB97M-V's).", "of_which_eV": {"zero-point": -0.28, "spin–orbit": 0.0}}, {"dissociative ionisation": "e⁻ + EtCOMe → CH3CH2CO⁺ + CH3 + 2 e⁻", "eV": {"ωB97M-V": 10.31, "PBE0-D3(BJ)": 10.36, "r²SCAN-D4": 10.16, "B2GP-PLYP-D3(BJ)": 10.18, "CCSD(T)": 10.31}, "agreement": "They agree on its sign, and span 0.20 eV (2% of ωB97M-V's).", "of_which_eV": {"zero-point": -0.24, "spin–orbit": 0.0}, "dissociation_energy_of_EtCOMe⁺_into_these_in_ωB97M-V_eV": 0.93}, {"dissociative ionisation": "e⁻ + EtCOMe → CH3CH2CO + CH3⁺ + 2 e⁻", "eV": {"ωB97M-V": 13.33, "PBE0-D3(BJ)": 13.51, "r²SCAN-D4": 13.45, "B2GP-PLYP-D3(BJ)": 13.24, "CCSD(T)": 13.37}, "agreement": "They agree on its sign, and span 0.27 eV (2% of ωB97M-V's).", "of_which_eV": {"zero-point": -0.24, "spin–orbit": 0.0}, "dissociation_energy_of_EtCOMe⁺_into_these_in_ωB97M-V_eV": 3.95}, {"dissociative attachment": "e⁻ + EtCOMe → CH3CH2CO⁻ + CH3", "eV": {"ωB97M-V": 3.19, "PBE0-D3(BJ)": 3.27, "r²SCAN-D4": 3.05, "B2GP-PLYP-D3(BJ)": 3.18, "CCSD(T)": 3.14}, "agreement": "They agree on its sign, and span 0.22 eV (7% of ωB97M-V's).", "of_which_eV": {"zero-point": -0.36, "spin–orbit": 0.0}}, {"dissociative attachment": "e⁻ + EtCOMe → CH3CH2CO + CH3⁻", "eV": {"ωB97M-V": 3.54, "PBE0-D3(BJ)": 3.6, "r²SCAN-D4": 3.43, "B2GP-PLYP-D3(BJ)": 3.51, "CCSD(T)": 3.51}, "agreement": "They agree on its sign, and span 0.17 eV (5% of ωB97M-V's).", "of_which_eV": {"zero-point": -0.31, "spin–orbit": 0.0}}, {"ion pair": "e⁻ + EtCOMe → CH3CH2CO⁺ + CH3⁻ + e⁻", "eV": {"ωB97M-V": 10.26, "PBE0-D3(BJ)": 10.43, "r²SCAN-D4": 10.29, "B2GP-PLYP-D3(BJ)": 10.23, "CCSD(T)": 10.26}, "agreement": "They agree on its sign, and span 0.20 eV (2% of ωB97M-V's).", "of_which_eV": {"zero-point": -0.27, "spin–orbit": 0.0}}]}, {"parts": [{"species": "CH3CH2C(O)CH2", "spins": {"CH3CH2C(O)CH2": "doublet", "CH3CH2C(O)CH2⁺": "singlet", "CH3CH2C(O)CH2⁻": "singlet"}, "in_ωB97M-V_eV": {"adiabatic ionisation energy, to CH3CH2C(O)CH2⁺ (rearranged)": 6.61, "adiabatic electron affinity": 1.71}, "notes": ["CH3CH2C(O)CH2⁺ has 1 stretched or broken C–C bond (2.46 Å) and 1 new C–C contact at a bonding distance (1.56 Å).", "In the search's def2-SVP, the lowest form with the neutral's bonds is a triplet 2.8 eV higher, which may not be a minimum."]}, {"species": "H", "name": "hydrogen atom", "spins": {"H": "doublet", "H⁺": "singlet", "H⁻": "singlet"}, "in_ωB97M-V_eV": {"adiabatic ionisation energy": 13.45, "adiabatic electron affinity": 0.76}}], "thresholds": [{"bond dissociation energy at 0 K": "EtCOMe → CH3CH2C(O)CH2 + H", "eV": {"ωB97M-V": 4.07, "PBE0-D3(BJ)": 3.93, "r²SCAN-D4": 3.86, "B2GP-PLYP-D3(BJ)": 4.03, "CCSD(T)": 4.1}, "agreement": "They agree on its sign, and span 0.24 eV (6% of ωB97M-V's).", "of_which_eV": {"zero-point": -0.36, "spin–orbit": 0.0}}, {"dissociative ionisation": "e⁻ + EtCOMe → CH3CH2C(O)CH2⁺ (rearranged) + H + 2 e⁻", "eV": {"ωB97M-V": 10.68, "PBE0-D3(BJ)": 10.69, "r²SCAN-D4": 10.69, "B2GP-PLYP-D3(BJ)": 10.59, "CCSD(T)": 10.72}, "agreement": "They agree on its sign, and span 0.13 eV (1% of ωB97M-V's).", "of_which_eV": {"zero-point": -0.27, "spin–orbit": 0.0}, "dissociation_energy_of_EtCOMe⁺_into_these_in_ωB97M-V_eV": 1.31}, {"dissociative ionisation": "e⁻ + EtCOMe → CH3CH2C(O)CH2 + H⁺ + 2 e⁻", "eV": {"ωB97M-V": 17.53, "PBE0-D3(BJ)": 17.57, "r²SCAN-D4": 17.46, "B2GP-PLYP-D3(BJ)": 17.6, "CCSD(T)": 17.71}, "agreement": "They agree on its sign, and span 0.25 eV (1% of ωB97M-V's).", "of_which_eV": {"zero-point": -0.36, "spin–orbit": 0.0}, "dissociation_energy_of_EtCOMe⁺_into_these_in_ωB97M-V_eV": 8.15}, {"dissociative attachment": "e⁻ + EtCOMe → CH3CH2C(O)CH2⁻ + H", "eV": {"ωB97M-V": 2.36, "PBE0-D3(BJ)": 2.31, "r²SCAN-D4": 2.26, "B2GP-PLYP-D3(BJ)": 2.3, "CCSD(T)": 2.35}, "agreement": "They agree on its sign, and span 0.10 eV (4% of ωB97M-V's).", "of_which_eV": {"zero-point": -0.36, "spin–orbit": 0.0}}, {"dissociative attachment": "e⁻ + EtCOMe → CH3CH2C(O)CH2 + H⁻", "eV": {"ωB97M-V": 3.31, "PBE0-D3(BJ)": 3.35, "r²SCAN-D4": 3.18, "B2GP-PLYP-D3(BJ)": 3.52, "CCSD(T)": 3.38}, "agreement": "They agree on its sign, and span 0.34 eV (10% of ωB97M-V's).", "of_which_eV": {"zero-point": -0.36, "spin–orbit": 0.0}}, {"ion pair": "e⁻ + EtCOMe → CH3CH2C(O)CH2⁺ (rearranged) + H⁻ + e⁻", "eV": {"ωB97M-V": 9.92, "PBE0-D3(BJ)": 10.1, "r²SCAN-D4": 10.02, "B2GP-PLYP-D3(BJ)": 10.08, "CCSD(T)": 10.0}, "agreement": "They agree on its sign, and span 0.18 eV (2% of ωB97M-V's).", "of_which_eV": {"zero-point": -0.27, "spin–orbit": 0.0}}]}, {"parts": [{"species": "CH3C(O)CH2", "spins": {"CH3C(O)CH2": "doublet", "CH3C(O)CH2⁺": "singlet", "CH3C(O)CH2⁻": "singlet"}, "in_ωB97M-V_eV": {"adiabatic ionisation energy, to CH3C(O)CH2⁺ (rearranged)": 6.73, "adiabatic electron affinity": 1.69}, "notes": ["CH3C(O)CH2⁺ has 1 stretched or broken C–C bond (2.46 Å) and 1 new C–C contact at a bonding distance (1.55 Å).", "In the search's def2-SVP, the lowest form with the neutral's bonds is a triplet 2.8 eV higher, which may not be a minimum."]}, {"species": "CH3", "name": "methyl radical", "spins": {"CH3": "doublet", "CH3⁺": "singlet", "CH3⁻": "singlet"}, "in_ωB97M-V_eV": {"adiabatic ionisation energy": 9.74, "adiabatic electron affinity": 0.05}}], "thresholds": [{"bond dissociation energy at 0 K": "EtCOMe → CH3C(O)CH2 + CH3", "eV": {"ωB97M-V": 3.58, "PBE0-D3(BJ)": 3.47, "r²SCAN-D4": 3.2, "B2GP-PLYP-D3(BJ)": 3.51, "CCSD(T)": 3.58}, "agreement": "They agree on its sign, and span 0.38 eV (11% of ωB97M-V's).", "of_which_eV": {"zero-point": -0.34, "spin–orbit": 0.0}}, {"dissociative ionisation": "e⁻ + EtCOMe → CH3C(O)CH2⁺ (rearranged) + CH3 + 2 e⁻", "eV": {"ωB97M-V": 10.31, "PBE0-D3(BJ)": 10.36, "r²SCAN-D4": 10.16, "B2GP-PLYP-D3(BJ)": 10.18, "CCSD(T)": 10.31}, "agreement": "They agree on its sign, and span 0.20 eV (2% of ωB97M-V's).", "of_which_eV": {"zero-point": -0.24, "spin–orbit": 0.0}, "dissociation_energy_of_EtCOMe⁺_into_these_in_ωB97M-V_eV": 0.93}, {"dissociative ionisation": "e⁻ + EtCOMe → CH3C(O)CH2 + CH3⁺ + 2 e⁻", "eV": {"ωB97M-V": 13.32, "PBE0-D3(BJ)": 13.46, "r²SCAN-D4": 13.35, "B2GP-PLYP-D3(BJ)": 13.28, "CCSD(T)": 13.39}, "agreement": "They agree on its sign, and span 0.18 eV (1% of ωB97M-V's).", "of_which_eV": {"zero-point": -0.29, "spin–orbit": 0.0}, "dissociation_energy_of_EtCOMe⁺_into_these_in_ωB97M-V_eV": 3.94}, {"dissociative attachment": "e⁻ + EtCOMe → CH3C(O)CH2⁻ + CH3", "eV": {"ωB97M-V": 1.9, "PBE0-D3(BJ)": 1.87, "r²SCAN-D4": 1.62, "B2GP-PLYP-D3(BJ)": 1.8, "CCSD(T)": 1.85}, "agreement": "They agree on its sign, and span 0.28 eV (15% of ωB97M-V's).", "of_which_eV": {"zero-point": -0.34, "spin–orbit": 0.0}}, {"dissociative attachment": "e⁻ + EtCOMe → CH3C(O)CH2 + CH3⁻", "eV": {"ωB97M-V": 3.53, "PBE0-D3(BJ)": 3.55, "r²SCAN-D4": 3.33, "B2GP-PLYP-D3(BJ)": 3.55, "CCSD(T)": 3.53}, "agreement": "They agree on its sign, and span 0.22 eV (6% of ωB97M-V's).", "of_which_eV": {"zero-point": -0.37, "spin–orbit": 0.0}}, {"ion pair": "e⁻ + EtCOMe → CH3C(O)CH2⁺ (rearranged) + CH3⁻ + e⁻", "eV": {"ωB97M-V": 10.26, "PBE0-D3(BJ)": 10.43, "r²SCAN-D4": 10.29, "B2GP-PLYP-D3(BJ)": 10.23, "CCSD(T)": 10.26}, "agreement": "They agree on its sign, and span 0.20 eV (2% of ωB97M-V's).", "of_which_eV": {"zero-point": -0.27, "spin–orbit": 0.0}}]}], "notes": ["In ωB97M-V the lowest dissociative ionisation here is e⁻ + EtCOMe → CH3C(O)CH2⁺ (rearranged) + CH3 + 2 e⁻, at 10.31 eV. It's the lowest in the other methods too.", "Of the thresholds given, the lowest whose ion keeps its own bonds is e⁻ + EtCOMe → CH3CH2CO⁺ + CH3 + 2 e⁻, at 10.31 eV.", "In ωB97M-V the lowest dissociative attachment here is e⁻ + EtCOMe → CH3C(O)CH2⁻ + CH3, at 1.90 eV. It's the lowest in the other methods too."]}, "structures": [{"species": "EtCOMe", "spin": "singlet", "starts_relaxed": {"by the learned potential": 24, "by DFT": 3}, "in_ωB97X-D3(BJ)": {"parts": [{"part": "CH3", "count": 1, "distances_Å": {"C–H": [1.1, 1.1, 1.101]}, "Hirshfeld_charge_e": 0.02}, {"part": "CH2", "count": 1, "distances_Å": {"C–C": 1.523, "C–H": [1.105, 1.105]}, "Hirshfeld_charge_e": 0.03}, {"part": "C", "count": 1, "distances_Å": {"C–C": [1.516, 1.521]}, "Hirshfeld_charge_e": 0.15}, {"part": "CH3", "count": 1, "distances_Å": {"C–H": [1.098, 1.102, 1.103]}, "Hirshfeld_charge_e": 0.06}, {"part": "O", "count": 1, "distances_Å": {"C–O": 1.212}, "Hirshfeld_charge_e": -0.26}], "zero_point_energy_eV": 3.078, "atoms_Å": "C 0.000 0.000 0.000; C 1.374 -0.623 -0.203; C 2.527 0.293 0.177; C 3.919 -0.303 0.087; O 2.346 1.436 0.538; H -0.106 0.917 -0.597; H -0.795 -0.702 -0.294; H -0.153 0.279 1.053; H 1.529 -0.920 -1.256; H 1.485 -1.558 0.376; H 4.033 -1.085 0.856; H 4.075 -0.785 -0.891; H 4.674 0.477 0.248"}}, {"species": "EtCOMe⁺", "spin": "doublet", "⟨S²⟩_in_ωB97M-V": 0.76, "starts_relaxed": {"by the learned potential": 50, "by DFT": 3}, "in_ωB97X-D3(BJ)": {"parts": [{"part": "CH3", "count": 1, "distances_Å": {"C–H": [1.099, 1.1, 1.102]}, "Hirshfeld_charge_e": 0.15, "Hirshfeld_spin": 0.03}, {"part": "CH2", "count": 1, "distances_Å": {"C–C": 1.525, "C–H": [1.099, 1.107]}, "Hirshfeld_charge_e": 0.2, "Hirshfeld_spin": 0.13}, {"part": "C", "count": 1, "distances_Å": {"C–C": [1.51, 1.55]}, "Hirshfeld_charge_e": 0.27, "Hirshfeld_spin": 0.07}, {"part": "CH3", "count": 1, "distances_Å": {"C–H": [1.097, 1.1, 1.104]}, "Hirshfeld_charge_e": 0.29, "Hirshfeld_spin": 0.1}, {"part": "O", "count": 1, "distances_Å": {"C–O": 1.203}, "Hirshfeld_charge_e": 0.09, "Hirshfeld_spin": 0.67}], "zero_point_energy_eV": 3.029, "atoms_Å": "C 0.000 0.000 0.000; C -0.796 -0.914 -0.924; C -2.145 -0.272 -1.339; C -3.075 0.332 -0.315; O -2.408 -0.270 -2.512; H 0.941 -0.521 0.236; H 0.263 0.950 -0.489; H -0.519 0.201 0.948; H -1.132 -1.843 -0.425; H -0.253 -1.186 -1.839; H -3.085 -0.319 0.572; H -4.078 0.476 -0.735; H -2.629 1.305 -0.045"}}], "run_times": ["search over shapes, conformers and spins, with the learned potential OrbMol-v2, 6 runs (6 to 13 atoms): 13 to 36 s each on 4 vCPUs (AMD EPYC).", "ωB97X-D3(BJ) relaxations of a neutral species, with its vibrations, and its single points in four functionals and with spin–orbit coupling, and its ions at that structure, its Hartree–Fock orbitals and its dipole in small fields, in PySCF, 9 runs (1 to 13 atoms): 6 to 1,264 s each on 4 vCPUs (AMD EPYC).", "CCSD(T) in a quadruple-zeta basis, in PySCF, 21 runs (9 to 13 atoms): 33 to 622 s each on 8 vCPUs (AMD EPYC, Intel Xeon).", "search over the ions' shapes, conformers and spins, with the learned potential OrbMol-v2, 8 runs (4 to 13 atoms): 24 to 173 s each on 4 vCPUs (AMD EPYC).", "ωB97X-D3(BJ) relaxations of a cation, with its vibrations, and its single points in four functionals and with spin–orbit coupling, in PySCF, 9 runs (1 to 13 atoms): 4 to 704 s each on 4 vCPUs (AMD EPYC, Intel Xeon).", "ωB97X-D3(BJ) relaxations of an anion, in PySCF (13 atoms): 175 s on 4 vCPUs (AMD EPYC).", "CCSD(T) in a quadruple-zeta basis, in PySCF, 12 runs (1 to 7 atoms): 4 to 85 s each on 4 vCPUs (AMD EPYC).", "ωB97X-D3(BJ) relaxations of an anion, with its vibrations, and its single points in four functionals and with spin–orbit coupling, in PySCF, 8 runs (1 to 12 atoms): 4 to 919 s each on 4 vCPUs (AMD EPYC, Intel Xeon)."]}